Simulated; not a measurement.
{"formula": "Li2SO4·H2O", "space_group": "P2_1", "property": "refractive index and optical absorption", "method": {"name": "r²SCAN by independent particles, moved to HSE06's gap, without excitons, local fields, phonons or spin–orbit coupling", "program": "dft", "known_error": "In our tests on 54 crystals with direct gaps over 1.2 eV, it missed the refractive index measured below the gap by 3% on average, while Abbe numbers were about a quarter too high, and absorption near the edge was often only half the measured."}, "notes": ["The onsets share the error of HSE06's gap. In our tests on 19 crystals other than halides to which it gave over 6 eV, HSE06 missed the measured gap, mostly an edge of absorption, by 0.65 eV on average, and was usually too narrow.", "The remaining notes are on the crystal's structure and ground state.", "The gap in r²SCAN is typically 20 to 30% too narrow, by our tests."], "values": {"refractive_index_at_long_wavelengths": 1.5, "electronic_permittivity": 2.25, "refractive_index_at_589_nm": 1.51, "refractive_index_at_589_nm_by_polarisation": {"at 40° from a": 1.5, "at 23° from c": 1.51, "along b": 1.52}, "birefringence_at_long_wavelengths": 0.018, "birefringence_at_589_nm": 0.019, "abbe_number": 88, "onset_of_direct_absorption_at_1_per_μm_eV": 8.71, "onset_above_band_gap_eV": 1.01, "onset_of_direct_absorption_at_10_per_μm_eV": 9.6, "direct_absorption_at_589_nm_per_μm": 0, "efficiency_of_an_ideal_solar_cell_0.5_μm_thick_by_direct_absorption_percent": 0.0}, "measured": ["Measured: refractive index 1.4743 (single crystal, at 667.8 nm, middle principal value, 298 K).", "Measured: refractive index 1.4676 (single crystal, at 1709 nm, greatest principal value, 298 K).", "Measured: refractive index 1.498 (single crystal, at 404.7 nm, greatest principal value, 298 K).", "Measured: refractive index 1.4616 (single crystal, at 587.6 nm, least principal value, 298 K).", "Measured: refractive index 1.465 (least principal value).", "Measured: size of the birefringence 0.025 (single crystal, at 532 nm).", "Measured: size of the birefringence 0.024 (single crystal, at 1064 nm)."], "structure": {"cell": {"a": 5.457, "b": 4.822, "c": 8.134, "beta": 107.04}, "sites": [["Li", "2a", 0.0593, 0, 0.3953], ["Li", "2a", 0.1958, 0.51, 0.0067], ["H", "2a", 0.4714, 0.8897, 0.3152], ["H", "2a", 0.4926, 0.633, 0.5489], ["S", "2a", 0.2088, 0.0125, 0.7918], ["O", "2a", 0.0649, 0.1243, 0.6209], ["O", "2a", 0.1025, 0.1336, 0.9241], ["O", "2a", 0.1759, 0.707, 0.7899], ["O", "2a", 0.4136, 0.9631, 0.4088], ["O", "2a", 0.481, 0.0868, 0.8289]], "relaxed_in": "r²SCAN", "starting_structure": "a measured one from the Crystallography Open Database"}, "ground_state": {"method": "r²SCAN", "program": "dft", "energy_above_hull_meV_per_atom": 0, "magnetic_order": "none"}, "notes_on_the_results": {"notes": ["Every transition is moved up by 1.22 eV, which makes the least direct gap 7.70 eV, as in HSE06. That is also its band gap.", "The transition across r²SCAN's least direct gap, at Γ, is forbidden or nearly so: its Kane energy 2|p|²/m is under 0.01 eV. The first transition at that point whose mean Kane energy is 1 eV or more lies 1.43 eV higher.", "Direct absorption that is under 1 per μm, but can still matter in a thick piece, begins at the least direct gap of 7.70 eV.", "Some polarisation reaches 1 per μm at 8.49 eV, and at 8.83 eV all of them do, a spread of 0.33 eV. The first polarisation lies at 29° from c and the last at 25° from a, 77° apart.", "Up to 15 eV, the mean ε₂, smoothed, has peaks of 3.2 at 11.4 eV and 2.9 at 13.8 eV."]}, "run_times": {"this_property": ["HSE06 single point with band energies (20 atoms, 24 k-points, bands at 4 k-points): 11 s on 16 vCPUs (AMD EPYC).", "r²SCAN single point with independent-particle optics, 2 runs (20 atoms, 80 k-points): 21 s (1 k-point for the optics, 36 empty bands) and 4.0 min (53 empty bands) on 4 vCPUs (AMD EPYC).", "Together these used 20 vCPU-minutes."]}}